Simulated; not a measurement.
{"formula": "Cs2MoI4Cl2", "space_group": "P-1", "property": "magnetic ground state among collinear orders", "method": {"name": "r²SCAN+U+rVV10 (U = 2.7 eV on Mo)", "program": "dft", "known_error": "On oxides and halides with a U in our tests, it told rightly whether a magnet has a net moment or is an antiferromagnet in 158 of 184, missed measured ordered moments by 0.3 μB on average, and gave an order to 10 of 11 that really have none. Its competing phases and elements may have used any of our builds. Put on one zero, their energies agreed within 0.13 meV per atom in nine of ten, but about one magnetic run in fifty ended in another state."}, "notes": ["The moments are spins alone, and a site's is that within a sphere whose radius is about 0.4 of its atom's shortest bond. That holds only a third to three quarters of a 4d or 5d ion's spin.", "A label such as I1 counts that element's sites, in the structure's order.", "The values with spin–orbit coupling rest on a further run, with no atom moved and the spins started along c. All the others leave it out.", "With a U, an order of the d orbitals can distort a crystal far more than it really does."], "caution": "Some of these results are doubtful; see the notes after them.", "structure": {"cell": {"a": 6.362, "b": 7.386, "c": 7.797, "alpha": 70.47, "beta": 82.85, "gamma": 81.53}, "sites": [["Cs", "2i", 0.2508, 0.2726, 0.3962], ["Mo", "1a", 0, 0, 0], ["I", "2i", 0.1918, 0.3501, 0.9004], ["I", "2i", 0.2788, 0.8122, 0.2798], ["Cl", "2i", 0.2389, 0.8798, 0.7789]], "relaxed_in": "r²SCAN+U+rVV10 (U = 2.7 eV on Mo)", "starting_structure": "a calculated one from the Alexandria database"}, "values": {"magnetic_order": "ferromagnetic", "kind_of_order_is_decided_in_this_method": false, "net_moment_μB_per_formula_unit": 2.0, "magnetisation_T": 0.068, "site_moments_μB": {"Mo": 2.12, "I1": -0.25, "I2": -0.1}, "with_spin_orbit": {"sizes_of_spin_moments_μB": {"Mo": 2.12, "I": {"from": 0.09, "to": 0.24}}, "net_spin_moment_μB_per_formula_unit": 2.05}, "without_it_on_the_same_k_points": {"sizes_of_spin_moments_μB": {"Mo": 2.12, "I": {"from": 0.1, "to": 0.25}}, "net_spin_moment_μB_per_formula_unit": 2.0}, "list_of_orders": [{"order": "parallel spins", "energy_meV_per_magnetic_atom": 0}, {"order": "spins opposed in none of the Mo–Mo pairs at 6.36 Å, none at 7.39 Å and all at 7.80 Å", "energy_meV_per_magnetic_atom": 0.2}, {"order": "spins opposed in all of the Mo–Mo pairs at 6.36 Å, none at 7.39 Å and none at 7.80 Å", "energy_meV_per_magnetic_atom": 46}, {"order": "spins opposed in none of the Mo–Mo pairs at 6.36 Å, all at 7.39 Å and none at 7.80 Å", "energy_meV_per_magnetic_atom": 137}]}, "ground_state": {"method": "r²SCAN+U+rVV10", "program": "dft", "energy_above_hull_meV_per_atom": 92}, "notes_on_the_results": {"notes": ["By their coarse meshes of k-points, the list's energies can be several meV off.", "The crystal's relaxation began in space group C2/m with 9 atoms in the primitive cell, and didn't keep that symmetry.", "The magnetic order is undecided, since the lowest states are too close to rank with confidence. One of them has opposed spins and no net moment, and the values are for another.", "This is the lowest state found from 23 collinear starts. The list's distances and energies, per Mo, are from rougher runs with fewer k-points, on one structure close to the final one. With the two compared states relaxed and with the full k-points, the best other state lies 0.1 meV per Mo higher. The gap depends on the order: in r²SCAN+U+rVV10 and on the same k-points, another state, with opposed spins and no net moment, has a gap that is 0.08 eV wider. The list leaves out further states, from +138 up. In the list, the state at +137 is a metal.", "Parallel spins gain 100 meV per Mo by a distortion that changes the crystal's symmetry, to which an opposed order led, and the comparison allows for that.", "The electrons with a U may settle in several states, and this is the lowest that a search found in this cell. The orbitals with a U have less symmetry than the starting structure, and the atoms were free to follow.", "The gap in r²SCAN+U+rVV10 may be too narrow, but a U on Mo or W can also open a gap in a crystal that is really a metal."]}}